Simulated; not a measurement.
{"formula": "YCo9Si2", "space_group": "I4_1/amd", "property": "pair of antisites", "of": {"defect": "two of Co, Si and Y on each other's sites", "charge": 0}, "method": {"name": "r²SCAN supercell, relaxed in a fixed cell", "program": "dft", "known_error": "It wasn't checked against measurement; in our tests larger cells changed it by up to 0.52 eV, and may change it by more where the two atoms aren't neighbours or leave their sites."}, "notes": ["An element's sites are numbered in the order in which the structure lists them.", "The remaining notes are on the crystal's structure and ground state.", "r²SCAN puts the magnetic metals Cr, Fe and Co too low in energy beside many of their compounds, so one that has been made can seem unstable, most of all where that element is among its competing phases.", "r²SCAN can give a metal moments that are too large, or that the real one lacks, and can choose the wrong order."], "values": {"energy_to_exchange_two_nearby_atoms_eV": null}, "structure": {"origin_choice": 2, "cell": {"a": 9.53, "c": 6.457}, "sites": [["Y", "4a", 0, 0.75, 0.125], ["Co", "4b", 0, 0.25, 0.375], ["Co", "32i", 0.1217, 0.0419, 0.1905], ["Si", "8d", 0, 0, 0.5]], "relaxed_in": "r²SCAN", "starting_structure": "a calculated one from the Materials Project"}, "ground_state": {"method": "r²SCAN", "program": "dft", "energy_above_hull_meV_per_atom": 96, "magnetic_order": "ferromagnetic"}, "notes_on_the_results": {"notes": ["Its energy isn't settled. A pair that lies 4.87 eV above the cheapest fails a check. It changes the moments of atoms over 5.0 Å away by up to 0.8 μB, so the supercell has left the crystal's magnetic state. In a supercell of 72 atoms that repeats every 9.5 Å, the calculation gave 0.20 eV for the exchange of Co2–Si (2.35 Å). The cell's net moment changed by +1.31 μB. A lone swap's energy in this crystal may be very different, so nothing here counts as a value. A learned potential (PET-OMat) gave DFT its first guess. Co2–Y (3.07 Å) and Co2–Y (3.04 Å) don't count, since on relaxing one of the two atoms goes back to its own site."]}, "run_times": {"this_property": ["The learned potential PET-OMat, relaxations of a supercell with an antisite pair, 2 runs (72 atoms): 41 s (7 defect positions) and 49 s (3 defect positions) on 16 vCPUs.", "r²SCAN relaxation in a fixed cell, 14 runs (72 atoms, 16 k-points, spin-polarised): from 1.7 min (4 steps) to 23 min (15 steps) on 16 vCPUs, summing to 1.9 h.", "r²SCAN single point, 15 runs (spin-polarised): from 41 s (72 atoms, 16 k-points) to 12 min (72 atoms, 200 k-points) on 16 vCPUs, summing to 72 min.", "r²SCAN single point (24 atoms, 48 k-points, spin-polarised): 58 s on 4 vCPUs (Intel Xeon).", "r²SCAN single point, 2 runs (72 atoms, 200 k-points, spin-polarised): 19 to 25 min each on 32 vCPUs (Intel Xeon).", "Together these used 73 vCPU-hours.", "Its runs, timed or not, include those on the perfect crystal."]}}